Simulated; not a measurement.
{"formula": "Rb3Sc2Cl9", "space_group": "R-3c", "property": "effective masses", "method": {"name": "r²SCAN+rVV10 without spin–orbit coupling or phonons, as the bare bands' conductivity masses, averaged over each edge's carriers at 300 K", "program": "The DFT code and BoltzTraP2 26.3.1"}, "notes": ["A carrier's mass is the harmonic mean over directions.", "The distance to the next band is the least at one k-point, among the states within 0.1 eV of the edge.", "The remaining notes are on the crystal's structure and ground state.", "The gap of a halide in r²SCAN+rVV10 is typically 25 to 35% too narrow, by our tests."], "caution": "Some of these results are doubtful; see the notes after them.", "values": {"electron_mass_mₑ": 10, "electron_masses_by_direction_mₑ": {"in the ab plane": 46, "along c": 4.0}, "electron_density_of_states_mass_mₑ": 14, "effective_density_of_conduction_states_at_300_K_per_cm3": 1.4e+21, "conduction_bottom_at": "Γ", "distance_to_the_next_conduction_band_eV": 0.0, "hole_mass_mₑ": 2.0, "hole_masses_by_direction_mₑ": {"in the ab plane": 1.8, "along c": 2.5}, "hole_density_of_states_mass_mₑ": 1.8, "effective_density_of_valence_states_at_300_K_per_cm3": 6.1e+19, "valence_top_at": "Γ", "distance_to_the_next_valence_band_eV": 0.09}, "structure": {"cell": {"a": 12.278, "c": 17.531}, "sites": [["Rb", "18e", 0.3388, 0, 0.25], ["Sc", "12c", 0, 0, 0.1509], ["Cl", "18e", 0.8431, 0, 0.25], ["Cl", "36f", 0.005, 0.1746, 0.4131]], "relaxed_in": "r²SCAN+rVV10", "starting_structure": "a calculated one from the Materials Cloud three-dimensional crystals database, as copied in the data set Massive Atomic Diversity"}, "ground_state": {"method": "r²SCAN+rVV10", "program": "dft", "energy_above_hull_meV_per_atom": 0, "magnetic_order": "none"}, "notes_on_the_results": {"on_the_method": {"known_error": "We have no test on bands as narrow as its electrons', whose masses depend strongly on the functional, and whose real carriers often hop as small polarons, while in our tests the holes' masses of nine semiconductors were 13% off HSE06's."}}, "run_times": {"this_property": ["r²SCAN+rVV10 single point with band energies, 6 runs (28 atoms, 3×3×3 k-mesh): from 11 s (bands at 1 k-point) to 74 s (bands at 320 k-points) on 16 vCPUs (AMD EPYC), summing to 3.9 min.", "BoltzTraP2, band interpolation and Boltzmann transport (28 atoms, 24 bands, 139 irreducible k-points): 4 s on 4 vCPUs (AMD EPYC).", "Together these used 63 vCPU-minutes."]}}